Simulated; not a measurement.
{"material": "amorphous Si₄₅Te₅₅", "family": "selector and phase-change alloys", "design": {"base": "Te", "second": "Si", "second_percent": 45, "third": null, "third_percent": 0, "fourth": null, "fourth_percent": 0}, "nominal_atomic_percent": {"Si": 45.0, "Te": 55.0}, "method": "One cell of this glass, which learned potentials quenched from the melt and DFT then relaxed. One cell's values scatter about the glass's. The melts were cooled under a load, which was chosen to bring six trial glasses near their measured densities. So fast a quench leaves more disorder than a real glass has, and the composition may really crystallise or unmix. VASP then calculated the cells in r²SCAN+rVV10 at one k-point, without spin. A cell counts as relaxed if no force is over 0.15 eV/Å. A learned potential proposes how the ions follow a strain or a field, and directions in which it slides are pinned. That can leave one cell's modulus a fifth too high. The moduli are Voigt's averages, an upper bound. Neighbours are counted within 0.4 Å of the sum of their covalent radii but not across four-membered rings, and their means are over the atoms. The mean bond length averages each kind of bond's median. The formation energy is from the elements' crystals and molecules, whose runs had their own cutoff and k-meshes, with no correction. The electrons' responses are plain r²SCAN's. The spectrum is of independent electrons on a finer mesh, with the empty bands raised by HSE06's shift. Tauc's line is fitted where α is 100,000 to 400,000 per cm. The index is at 1550 nm, from that spectrum alone. The index leaves out the defects' absorption, below the Tauc gap or under 0.25 eV in r²SCAN. A nearly gapless cell's index can be a fifth from the others'.", "check_against_measurements": {"summary": "Against measurements on chalcogenide films and glasses, this method's mean error, and its root-mean-square error in a change, were: density 3% low and 4% (32 cases, and 1 with no value); Young's modulus 14% low and 20% (32 cases); index 7% high and 11% (18 cases); dielectric constant κ 4% high and 24% (8 cases, and 2 with no value); Tauc gap 22% low and 29% (27 cases). Over amorphous materials of all sorts, they were 1% high and 2% for 50 bond lengths, and 1% high and 13% for 53 coordination numbers. Between like materials the Tauc gap did no better than predicting no change. There were too few cases to judge dielectric constant κ. No formation energy or thermal conductivity was compared.", "properties": {"density": {"bar": "met", "least_change_taken_as_resolved": "10%"}, "Young's modulus": {"bar": "missed, with an error in a change of 20%, against a bar of 13% and 44% for predicting no change", "least_change_taken_as_resolved": "22%"}, "refractive index": {"bar": "missed, with an error in a change of 11%, against a bar of 3.5% and 22% for predicting no change", "least_change_taken_as_resolved": "13%"}, "mean bond length": {"bar": "missed, with an error in a change of 2.7% among films, against a bar of 2% and 22% for predicting no change", "least_change_taken_as_resolved": "4%"}, "mean coordination number": {"bar": "missed, with an error in a change of 13% (15% among films), against a bar of 10% and 69% for predicting no change", "least_change_taken_as_resolved": "17%"}}, "failed": {"Tauc gap, between like materials": "an error in a change of 29%, against a bar of 9% and 24% for predicting no change"}}, "atoms_in_the_cell": {"Si": 45, "Te": 55}, "density_g_per_cm3": 4.192, "youngs_modulus_gpa": 21.37, "mean_coordination": 2.9, "mean_bond_length_angstrom": 2.503, "formation_energy_ev_per_atom": 0.064, "bulk_modulus_gpa": 16.578, "shear_modulus_gpa": 8.314, "failures": [], "structure_from_the_learned_potential": {"cubic_cell_side_angstrom": 14.816, "positions_angstrom": {"Si": [[11.809, 3.261, 3.187], [6.514, 11.454, 3.98], [10.433, 6.474, 8.103], [11.488, 14.404, 6.176], [0.692, 6.794, 12.534], [5.107, 3.634, 10.556], [9.315, 13.451, 6.296], [13.786, 5.254, 0.427], [5.248, 9.905, 5.234], [1.672, 14.263, 6.501], [5.972, 9.947, 7.423], [8.837, 3.955, 11.046], [2.872, 10.414, 5.201], [1.056, 10.426, 12.17], [3.743, 7.089, 6.359], [2.013, 2.828, 0.683], [14.405, 1.605, 13.089], [13.045, 13.398, 7.691], [1.906, 4.798, 12.227], [9.473, 12.47, 8.42], [13.622, 2.032, 2.227], [11.807, 11.132, 1.649], [1.458, 7.91, 14.44], [12.654, 14.71, 1.956], [4.171, 9.44, 1.773], [12.273, 3.597, 5.506], [7.943, 9.146, 8.339], [6.846, 5.216, 10.704], [1.87, 11.951, 6.82], [9.267, 4.395, 13.267], [5.763, 4.387, 7.055], [5.437, 7.635, 4.819], [5.471, 13.967, 6.411], [6.727, 1.733, 13.106], [8.25, 7.055, 7.368], [6.462, 6.091, 8.51], [0.585, 2.089, 3.824], [10.415, 12.564, 2.927], [7.148, 7.15, 12.047], [14.529, 2.972, 0.244], [9.908, 10.227, 7.944], [3.66, 8.875, 14.353], [5.489, 12.157, 8.006], [8.854, 11.864, 4.605], [7.626, 6.729, 5.046]], "Te": [[12.004, 1.208, 12.326], [1.07, 14.288, 13.142], [3.329, 4.623, 6.472], [0.581, 2.946, 11.193], [13.112, 6.252, 13.027], [2.592, 0.441, 0.612], [7.25, 9.365, 10.828], [11.489, 13.341, 9.727], [10.221, 9.877, 5.438], [0.043, 12.294, 10.953], [10.893, 4.494, 9.654], [12.582, 13.345, 4.136], [9.572, 2.056, 3.279], [2.242, 10.762, 2.748], [4.962, 13.447, 4.003], [4.478, 1.65, 11.981], [11.088, 1.955, 7.047], [3.554, 10.805, 12.729], [13.033, 9.593, 3.033], [7.105, 3.845, 14.446], [3.158, 5.16, 10.07], [14.816, 9.952, 14.392], [6.461, 10.562, 1.632], [11.516, 8.615, 9.079], [3.374, 4.566, 14.258], [2.585, 3.417, 3.05], [11.983, 6.051, 6.134], [4.618, 8.008, 8.632], [9.718, 13.276, 12.875], [11.185, 3.065, 14.303], [7.639, 0.499, 6.285], [5.829, 7.491, 14.179], [6.652, 14.772, 0.098], [8.875, 7.249, 3.049], [10.278, 9.753, 0.212], [3.688, 0.79, 7.209], [1.606, 8.286, 5.893], [14.766, 3.514, 5.795], [3.147, 11.899, 9.047], [10.115, 14.798, 1.453], [6.293, 2.511, 8.607], [0.702, 6.662, 1.669], [1.154, 14.447, 4.058], [13.27, 12.895, 0.37], [7.284, 12.888, 9.673], [0.819, 8.402, 10.609], [4.336, 7.036, 2.648], [9.453, 6.896, 13.117], [14.231, 11.198, 7.032], [7.005, 12.678, 13.221], [14.812, 0.299, 8.195], [10.892, 10.823, 12.595], [8.494, 1.426, 11.279], [7.216, 4.226, 5.008], [11.694, 5.488, 1.953]]}}, "structure_relaxed_by_dft": {"cubic_cell_side_angstrom": 14.859, "positions_angstrom": {"Si": [[11.86, 3.221, 3.2], [6.56, 11.459, 3.998], [10.437, 6.483, 8.133], [11.52, 14.473, 6.143], [0.696, 6.827, 12.606], [5.099, 3.684, 10.603], [9.359, 13.479, 6.273], [13.859, 5.238, 0.459], [5.301, 9.94, 5.275], [1.676, 14.275, 6.503], [5.983, 9.987, 7.473], [8.836, 3.982, 11.059], [2.939, 10.467, 5.219], [1.065, 10.436, 12.219], [3.775, 7.125, 6.382], [1.998, 2.798, 0.696], [14.454, 1.648, 13.13], [13.066, 13.435, 7.657], [1.883, 4.843, 12.273], [9.483, 12.503, 8.415], [13.656, 1.988, 2.219], [11.784, 11.189, 1.572], [1.47, 7.92, 14.518], [12.667, 14.705, 1.962], [4.18, 9.433, 1.797], [12.289, 3.575, 5.533], [7.952, 9.162, 8.386], [6.856, 5.242, 10.732], [1.925, 11.983, 6.837], [9.284, 4.418, 13.28], [5.758, 4.418, 7.108], [5.469, 7.675, 4.856], [5.513, 13.976, 6.403], [6.757, 1.77, 13.134], [8.27, 7.077, 7.419], [6.485, 6.126, 8.558], [0.574, 2.075, 3.812], [10.394, 12.584, 2.877], [7.155, 7.184, 12.053], [14.557, 2.957, 0.265], [9.894, 10.26, 7.969], [3.673, 8.853, 14.411], [5.517, 12.202, 8.022], [8.875, 11.893, 4.596], [7.653, 6.789, 5.11]], "Te": [[12.065, 1.229, 12.35], [1.08, 14.379, 13.204], [3.326, 4.675, 6.479], [0.611, 2.971, 11.221], [13.164, 6.231, 13.104], [2.598, 0.407, 0.63], [7.272, 9.424, 10.878], [11.535, 13.309, 9.715], [10.311, 9.977, 5.476], [0.096, 12.299, 10.967], [10.908, 4.517, 9.698], [12.58, 13.269, 4.117], [9.635, 1.988, 3.322], [2.255, 10.777, 2.759], [5.038, 13.489, 3.988], [4.48, 1.703, 12.055], [11.134, 1.953, 7.126], [3.58, 10.744, 12.744], [13.15, 9.823, 3.018], [7.151, 3.863, 14.506], [3.18, 5.276, 10.162], [0.026, 9.982, 14.466], [6.469, 10.56, 1.658], [11.542, 8.644, 9.043], [3.316, 4.596, 14.327], [2.589, 3.387, 3.053], [12.096, 6.032, 6.257], [4.63, 8.038, 8.696], [9.645, 13.242, 12.846], [11.227, 3.114, 14.292], [7.678, 0.494, 6.322], [5.909, 7.567, 14.237], [6.688, 14.838, 0.066], [8.945, 7.303, 3.147], [10.267, 9.762, 0.169], [3.714, 0.777, 7.164], [1.652, 8.343, 5.903], [14.788, 3.517, 5.786], [3.175, 11.996, 9.098], [10.142, 14.839, 1.417], [6.234, 2.508, 8.638], [0.641, 6.719, 1.716], [1.078, 14.464, 4.069], [13.219, 12.968, 0.255], [7.305, 12.985, 9.699], [0.789, 8.403, 10.659], [4.373, 7.046, 2.703], [9.473, 6.925, 13.117], [14.328, 11.249, 6.995], [6.93, 12.703, 13.236], [0.006, 0.247, 8.233], [10.927, 10.82, 12.594], [8.516, 1.453, 11.299], [7.24, 4.272, 5.084], [11.752, 5.445, 1.959]]}}, "run_times": ["melt and quench on a learned NEP in LAMMPS, and an anneal on PET-MAD-S 1.6, 6 runs (100 atoms): 1,010 to 1,794 s each on 4 vCPUs (AMD EPYC).", "r²SCAN+rVV10 relaxation in VASP, 6 runs (100 atoms): 280 to 1,405 s each on 16 vCPUs (AMD EPYC, Intel Xeon).", "r²SCAN response to a field in VASP, 4 runs (100 atoms): 1,554 to 2,436 s each on 16 vCPUs (AMD EPYC).", "r²SCAN+rVV10 force constants in VASP, 4 runs (100 atoms): 499 to 874 s each on 16 vCPUs (AMD EPYC, Intel Xeon).", "r²SCAN+rVV10 elastic constants in VASP, 6 runs (100 atoms): 802 to 1,145 s each on 16 vCPUs (AMD EPYC, Intel Xeon).", "HSE06 levels in VASP, 4 runs (100 atoms): 128 to 228 s each on 16 vCPUs (AMD EPYC).", "r²SCAN optical spectrum in VASP, 4 runs (100 atoms): 357 to 575 s each on 16 vCPUs (AMD EPYC, Intel Xeon)."]}